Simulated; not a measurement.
{"formula": "Pd4Cu2Ag3", "space_group": "C2/m", "property": "plasma frequency and Fermi velocity", "method": {"name": "r²SCAN", "program": "The DFT code and BoltzTraP2 26.3.1", "known_error": "In our tests on 28 metals, its plasma frequencies missed the measured ones by 13% in the median and were mostly too high, most of all in the magnets Fe and FeSn, at 1.7 and 2.6 times the measured."}, "notes": ["The sums over the Fermi surface are at 300 K, without spin–orbit coupling. The plasma frequency is Drude's, unscreened. All electrons are taken to have one mean free path λ, which isn't calculated. Correlations that make electrons heavier are left out."], "caution": "Some of these results are doubtful; see the notes after them.", "values": {"plasma_frequency_eV": 5.73, "rms_fermi_velocity_1e5_m_per_s": 6.45, "resistivity_times_mean_free_path_1e-16_ohm_m2": 11.8, "lowest_plasma_frequency_eV": 5.43, "highest_plasma_frequency_eV": 6.21, "resistivity_times_mean_free_path_along_best_axis_1e-16_ohm_m2": 11.1, "resistivity_times_mean_free_path_along_worst_axis_1e-16_ohm_m2": 12.3}, "structure": {"cell": {"a": 8.621, "b": 3.938, "c": 8.286, "beta": 106.84}, "sites": [["Pd", "4i", 0.0008, 0, 0.6712], ["Pd", "4i", 0.333, 0, 0.1112], ["Cu", "4i", 0.3343, 0, 0.7835], ["Ag", "2a", 0, 0, 0], ["Ag", "4i", 0.3313, 0, 0.4423]], "relaxed_in": "r²SCAN", "starting_structure": "a calculated one from the Alexandria database"}, "ground_state": {"method": "r²SCAN", "program": "dft", "energy_above_hull_meV_per_atom": 54, "magnetic_order": "none"}, "notes_on_the_results": {"notes": ["The plasma frequency is 6.21 eV at 13° from [10−1], 5.51 along b and 5.43 at 15° from [101], with a root mean square of 5.73. On their own k-mesh, these sums have 0.45 states per eV and atom at the Fermi level.", "The resistivity times λ is 11.1 × 10⁻¹⁶ Ω m² at 13° from [10−1], 11.9 along b and 12.3 at 11° from [101], with a harmonic mean of 11.8.", "A check of the slopes at some points suggests that the interpolation makes the plasma frequency about 3% too low."]}, "run_times": {"this_property": ["r²SCAN single point with band energies, 22 runs (9 atoms, 320 k-points): from 9 s (bands at 320 k-points) to 46 s (bands at 997 k-points) on 16 vCPUs, summing to 7.1 min.", "BoltzTraP2, band interpolation and Boltzmann transport, 3 runs (9 atoms): from 19 s (5 bands, 164 irreducible k-points) to 23 s (6 bands, 1,214 irreducible k-points) on 4 vCPUs, summing to 62 s.", "BoltzTraP2, band interpolation and Boltzmann transport, 2 runs (9 atoms, 6 bands): 46 s (3,989 irreducible k-points) and 4.4 min (9,434 irreducible k-points) on 32 vCPUs (Intel Xeon).", "Together these used 4.7 vCPU-hours."]}}